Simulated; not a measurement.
{"property": "binding energies and charge levels of a defect pair", "host": "crystalline InGaZnO₄, with Ga and Zn ordered in rows", "formula": "InGaZnO4", "space_group": "P2/m", "defect": "a vacancy of O next to an interstitial H", "symbol": "v_O–H_i", "method": "The defects' values and the gaps are calculated by DFT, and not measured. The main ones are the hybrid HSE06's, with PBE0's and r²SCAN's beside them where those were obtained. The program is the DFT code, a plane-wave PAW code, at 420 eV, with one mean-value k-point in each supercell. In every functional the cell is held at r²SCAN's lattice, and the host's sites and the distances between them are r²SCAN's. At each charge r²SCAN relaxed many starts in the small cell (sites, bonds made or broken, spins and random moves), and the best of those in the main cell. HSE06 then relaxed the best few at the charges that might be stable, with further starts where a carrier might settle on one atom. PBE0, whose gap is wider, relaxed HSE06's lowest states again. Charged cells have Kumagai and Oba's correction (Phys. Rev. B 89, 195205), by our own code, with the static permittivity. Band edges are the perfect crystal's in the same functional, a hybrid's from a coarse mesh plus r²SCAN's change to a fine one, and they aren't shifted to the measured gap. As a check of the size, r²SCAN's lowest structures were relaxed again in the large cell. There is no spin–orbit coupling, dispersion term or vibrational energy. Each run's spin is collinear and fixed. Open shells with no net spin were tried only on dangling bonds in a covalent crystal, or where some moments had turned over by themselves. Holes on separate anions were mostly tried only with parallel spins, so their net spin is undecided.", "known_error": "Against 60 measured levels of pairs, most of them in Si and none a deep one in an oxide, this method's HSE06 missed by 0.09 eV on average and by at most 0.42, so close levels or spins may be in the wrong order, and 14 of the 60 came out metastable or at or beyond a band's edge. Against 18 measured binding energies HSE06 missed by 0.21 eV on average and by at most 0.74, nearly always binding too strongly. Other functionals' values weren't checked against measurements. Levels in wide-gap oxides and nitrides are probably less sure, since they move with the share of exact exchange. The large cell moved about 95% of r²SCAN's levels and bindings by 0.09 eV or less, though it tends to move a layered host's further. Searching 61 defects again, with three times the random moves, found a lower state in HSE06 for 5 of them, by 0.2 to 0.5 eV, and at 7 of 183 stable charges.", "definitions": "The two parts are nearest neighbours of their kinds of site, and an interstitial lies beside its partner or on an atom beside it. A binding energy is the separate parts' energy less the pair's, so it's positive where they attract. At a fixed charge the parts share it in the cheapest way that their counted states allow, which may leave a hole (h⁺) or an electron (e⁻) to the crystal. At a given Fermi level each has its own stable charge, and electrons come and go at that level. A neutral defect is the lowest of its neutral state and its charged ones with their carriers given to the crystal, at the band's edge or self-trapped. Each charge has the lowest sites, shape and spin that were found for it, so a level may join states on unlike sites. Levels are thermodynamic. Stable charges, structures and unlabelled values are HSE06's. A level at or just beyond an edge is of a localised state, and may lie inside the real gap, above all where HSE06's is too narrow. Another functional's values are for the same charges, from its own valence band, and may lie outside its own gap. They're left out where no such state was obtained in it, or its lowest isn't counted. A state isn't counted if a carrier has over 30% of its weight spread on the far half of the atoms, so shallow, hydrogen-like levels are missing, and such a donor or acceptor shows as charged across the gap. Nor is one in which the host breaks down at an extreme charge, by joining its anions with more holes than the parts bring or by further atoms leaving their sites, though most that have a milder charge's shape do count, as do most pairs with v_O at +2. Such states weren't searched in full. A state's energy is its cell's less the perfect cell's, with its electrons exchanged at the valence band's top and no reservoir for its atoms. Its nearest atoms are in Å from its middle. An atom's moment is the spin in its share of the cell, which can be a neighbour's dangling bond's. A small v is a vacancy.", "notes_with_values_in_HSE06_unless_they_name_another_method": ["Some of these results are doubtful; see the notes after them."], "band_gap_eV": {"HSE06": 2.98, "PBE0": 3.68, "r2SCAN": 1.78}, "binding_energies": {"at_fixed_charge": [{"reaction": "v_O(+2) + H_i(+1) → v_O–H_i(+3)", "binding_eV": {"HSE06": -0.32, "PBE0": -0.32, "r2SCAN": -0.35, "r2SCAN_in_the_large_cell": -0.48}}, {"reaction": "v_O(0) + H_i(+1) → v_O–H_i(+1)", "binding_eV": {"HSE06": 1.05, "PBE0": 1.05, "r2SCAN": 1.08, "r2SCAN_in_the_large_cell": 1.07}}], "by_fermi_level_in_HSE06": [{"fermi_level": "the valence band's top", "reaction": "v_O(+2) + H_i(+1) → v_O–H_i(+3)", "binding_eV": {"HSE06": -0.32}}, {"fermi_level": "mid-gap", "reaction": "v_O(+2) + H_i(+1) → v_O–H_i(+3)", "binding_eV": {"HSE06": -0.32}}, {"fermi_level": "the conduction band's bottom", "reaction": "v_O(0) + H_i(+1) → v_O–H_i(+1)", "binding_eV": {"HSE06": 1.05}}], "between_neutral_defects_in_HSE06": {"binding_eV": {"HSE06": 1.05}, "with_their_carriers_in_the_crystal": ["v_O–H_i(+1)", "H_i(+1)"]}}, "stable_charges_in_HSE06": [3, 1], "charge_transition_levels": [{"transition": "(+3/+1)", "above_valence_band_eV": {"HSE06": 1.84, "PBE0": 2.22, "r2SCAN": 0.78, "r2SCAN_in_the_large_cell": 0.68}, "below_conduction_band_in_HSE06_eV": 1.14}], "levels_of_metastable_charges_between": [{"transition": "(+3/+2)", "above_valence_band_eV": {"HSE06": 2.56, "r2SCAN": 1.51}, "below_conduction_band_in_HSE06_eV": 0.42}, {"transition": "(+2/+1)", "above_valence_band_eV": {"HSE06": 1.12, "r2SCAN": 0.04}, "below_conduction_band_in_HSE06_eV": 1.87}], "parts_alone": {"v_O": {"stable_charges_in_HSE06": [2, 0], "charge_transition_levels": [{"transition": "(+2/0)", "above_valence_band_eV": {"HSE06": 2.53, "PBE0": 2.91, "r2SCAN": 1.49, "r2SCAN_in_the_large_cell": 1.46}, "below_conduction_band_in_HSE06_eV": 0.46}], "levels_of_metastable_charges_between": [{"transition": "(+2/+1)", "above_valence_band_eV": {"HSE06": 2.71, "PBE0": 3.1, "r2SCAN": 1.68, "r2SCAN_in_the_large_cell": 1.62}, "below_conduction_band_in_HSE06_eV": 0.27}, {"transition": "(+1/0)", "above_valence_band_eV": {"HSE06": 2.34, "PBE0": 2.72, "r2SCAN": 1.31, "r2SCAN_in_the_large_cell": 1.3}, "below_conduction_band_in_HSE06_eV": 0.64}]}, "H_i": {"stable_charges_in_HSE06": [1], "charge_transition_levels": []}}, "states": [{"method": "HSE06", "charge": 3, "stable_for_fermi_levels_eV": [0.0, 1.84], "net_spin_μB": 0, "structure": "One H lies between the sites, with 1 O at 0.97 Å. A 4-fold site of O is empty, 2.02 Å from the H. Of the host's other atoms, these have drawn together: In–O from 3.38 to 2.33 Å.", "energy_eV": {"HSE06": 545.915}, "of_which_Kumagai_Oba_correction_eV": 0.97, "nearest_atoms": ["H 0.85 0.37 -0.40", "O 0.64 0.48 -1.34", "O 2.38 -0.26 0.59", "Zn 2.60 -0.42 -1.43", "Ga -0.92 -0.41 -1.90", "O 0.87 2.44 0.65", "Zn 0.81 2.58 -1.35", "In -2.67 0.66 1.69", "In -0.88 -2.46 1.73", "In 0.99 0.72 2.08", "O -0.83 -2.18 -1.54", "O -2.40 0.57 -1.55", "O 0.70 -1.33 2.47", "O -0.93 1.48 2.48", "O -2.47 -1.29 2.59"], "next_state_found": {"method": "HSE06", "higher_by_eV": {"HSE06": 0.11}, "net_spin_μB": 0, "structure": "One H lies between the sites, with 1 O at 1.00 Å. A 4-fold site of O is empty, 2.67 Å from the H. Of the host's other atoms, these have drawn together: In–O from 3.38 to 2.29 Å."}}, {"method": "HSE06", "charge": 2, "stable_for_fermi_levels_eV": null, "net_spin_μB": 1, "structure": "One H lies between the sites, with 1 O at 0.97 Å. A 4-fold site of O is empty, 2.22 Å from the H. Of the host's other atoms, these have drawn together: In–O from 3.38 to 2.41 Å. Its largest moments, in μB, are 0.17 on In and 0.14 on In.", "energy_eV": {"HSE06": 548.476}, "of_which_Kumagai_Oba_correction_eV": 0.42}, {"method": "HSE06", "charge": 1, "stable_for_fermi_levels_eV": [1.84, 2.98], "net_spin_μB": 0, "structure": "One H lies between the sites, with 1 Ga at 1.78 Å and 2 Zn at 2.01 to 2.02 Å. A 4-fold site of O is empty, 0.31 Å from the H.", "energy_eV": {"HSE06": 549.593}, "of_which_Kumagai_Oba_correction_eV": 0.113, "nearest_atoms": ["H 0.04 0.02 -0.15", "Ga 1.58 0.91 -0.18", "Zn -0.09 -1.99 -0.24", "Zn -1.77 0.91 -0.24", "Ga -0.07 -0.04 2.53", "O 1.44 0.84 1.90", "O -1.59 0.89 1.98", "O -0.02 -1.82 1.98", "O 1.57 0.91 -2.10", "O -0.12 -1.94 -2.20", "O -1.74 0.87 -2.20"], "next_state_found": {"method": "HSE06", "higher_by_eV": {"HSE06": 0.15}, "net_spin_μB": 0, "structure": "One H lies on a 4-fold site of O, with 1 Zn at 2.00 Å and 3 In at 2.21 to 2.30 Å."}}], "search": {"charges_tried": [-1, 0, 1, 2, 3], "r2SCAN_relaxations_in_the_small_cell": 333, "r2SCAN_relaxations_in_the_main_cell": 26, "HSE06_relaxations": 8}, "host_crystal": {"lattice": "relaxed in r²SCAN", "primitive_cell_Å": ["6.6339 0.0247 0.0277", "-1.6478 2.8541 0.0000", "1.6985 0.9806 8.6079"], "atoms_Å": ["Ga 1.6543 2.8578 0.0470", "In 1.6927 2.8800 5.5759", "Ga 0.0327 1.9216 2.4968", "O 1.6350 2.8467 2.2002", "O 0.0520 1.9327 0.3436", "O 6.6606 1.9428 4.4664", "O 5.0066 0.9878 6.7130", "Zn 1.6929 0.9774 8.5639", "In 5.0097 2.8923 5.5897", "Zn 3.3403 1.9285 2.5878", "O 5.0529 2.9173 2.3209", "O 3.2680 1.8868 0.2505", "O 3.3670 1.9440 4.5695", "O 1.6662 0.9620 6.5822"], "static_permittivity_in_r2SCAN_xx_yy_zz": [9.2, 9.1, 17.2], "supercells": {"small": {"atoms": 84, "nearest_image_Å": 9.9}, "main": {"atoms": 168, "nearest_image_Å": 13.2, "matrix": [[-2, -3, 1], [0, 3, -1], [-1, -3, -1]], "k_point": [0.147, 0.187, -0.292]}, "large": {"atoms": 336, "nearest_image_Å": 17.3}}}, "notes_on_the_results": {"notes_with_values_in_HSE06_unless_they_name_another_method": ["v_O–H_i(+3) fits a point charge poorly, so its correction may be off by 0.2 eV, by a rough estimate."]}, "run_times": ["search of many r²SCAN relaxations, four at a time, in the small cell, 10 runs (83 to 85 atoms): 662 to 1,902 s each on 16 vCPUs (AMD EPYC).", "r²SCAN relaxation, in the main cell, 27 runs: 75 to 388 s each on 8 vCPUs (AMD EPYC).", "HSE06 band edges, in the primitive cell (14 atoms): 20 s on 32 vCPUs (AMD EPYC).", "r²SCAN band edges, in the primitive cell, 2 runs (14 atoms): 8 to 75 s each on 32 vCPUs (AMD EPYC).", "HSE06 relaxation, in the main cell, 9 runs: 7 to 14 s each on one H100.", "r²SCAN relaxation, in the large cell: 64 s on 32 vCPUs (AMD EPYC).", "r²SCAN relaxation, in the large cell, 2 runs: 7 to 8 s each on one H100.", "PBE0 relaxation, in the main cell, 3 runs: 7 s each on one H100.", "PBE0 band edges, in the primitive cell (14 atoms): 19 s on 32 vCPUs (AMD EPYC)."]}